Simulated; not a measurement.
{"formula": "Rb2GeBr2Cl4", "space_group": "I4/mmm", "property": "effective masses", "method": {"name": "r²SCAN+rVV10 without spin–orbit coupling or phonons, as the bare bands' conductivity masses, averaged over each edge's carriers at 300 K", "program": "The DFT code and BoltzTraP2 26.3.1", "known_error": "In our tests against HSE06 with spin–orbit coupling, r²SCAN's mean masses were 8% off for the electrons of 12 semiconductors and 13% off for the holes of nine, which were mostly too light."}, "notes": ["A carrier's mass is the harmonic mean over directions.", "The distance to the next band is the least at one k-point, among the states within 0.1 eV of the edge.", "Spin–orbit coupling splits a degenerate valence top, and can make the holes' density-of-states mass lighter.", "The remaining notes are on the crystal's structure and ground state.", "The gap of a halide in r²SCAN+rVV10 is typically 25 to 35% too narrow, by our tests."], "values": {"electron_mass_mₑ": 0.46, "electron_masses_by_direction_mₑ": {"in the ab plane": 0.51, "along c": 0.39}, "electron_density_of_states_mass_mₑ": 0.45, "effective_density_of_conduction_states_at_300_K_per_cm3": 7.7e+18, "conduction_bottom_at": "Γ", "distance_to_the_next_conduction_band_eV": 4.3, "hole_mass_mₑ": 1.6, "hole_masses_by_direction_mₑ": {"in the ab plane": 2.3, "along c": 0.94}, "hole_density_of_states_mass_mₑ": 4.1, "effective_density_of_valence_states_at_300_K_per_cm3": 2.1e+20, "valence_top_at": "Γ", "distance_to_the_next_valence_band_eV": 0.0}, "structure": {"cell": {"a": 7.117, "c": 9.954}, "sites": [["Rb", "4d", 0, 0.5, 0.25], ["Ge", "2a", 0, 0, 0], ["Br", "4e", 0, 0, 0.2485], ["Cl", "8h", 0.23, 0.23, 0]], "relaxed_in": "r²SCAN+rVV10", "starting_structure": "a calculated one from the Alexandria database"}, "ground_state": {"method": "r²SCAN+rVV10", "program": "dft", "energy_above_hull_meV_per_atom": 6, "magnetic_order": "none"}, "notes_on_the_results": {"notes": ["Two bands meet at the valence top, to within 5 meV."]}, "run_times": {"this_property": ["r²SCAN+rVV10 single point with band energies, 2 runs (9 atoms, 75 k-points): 11 s (bands at 29 k-points) and 12 s (bands at 27 k-points) on 4 vCPUs (Intel Xeon).", "r²SCAN+rVV10 single point with band energies, 4 runs (9 atoms, 75 k-points): from 8 s (bands at 320 k-points) to 15 s (bands at 133 k-points) on 16 vCPUs, summing to 45 s.", "BoltzTraP2, band interpolation and Boltzmann transport (9 atoms, 4 bands, 420 irreducible k-points): 9 s on 4 vCPUs (AMD EPYC).", "Together these used 14 vCPU-minutes."]}}